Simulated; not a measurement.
{"material": "amorphous SiO₂/largely crystalline HfO₂ with an oxide layer of 75% Dy and 25% Sm", "family": "dipole layers between amorphous silica and largely crystalline hafnia", "design": {"dopant": "Dy", "codopant": "Sm", "share": 25}, "added_cations_1e14_per_cm2": {"Dy": 5.44, "Sm": 1.81}, "method": "Learned potentials made this structure. NEP89 quenched the two films, and PET-MAD relaxed them, and then, with every mass set to 25 u, melted the middle of the stack at 5000 K, held it at 3200 K for 4.5 ps, cooled it to 1400 K in 9 ps and then to 100 K, and relaxed it. r²SCAN in our DFT code at 500 eV (PAW, Γ point, dipole correction) then relaxed it for up to 12 steps, towards 0.12 eV/Å. Atoms tagged 0 stayed where the potentials put them, and those tagged 2 moved as one body. The undoped stacks' and crystalline oxides' values were calculated beforehand in our DFT code, with the same PAW files. A threshold shift is the vacuum step of a blank, which is the same stack with a layer of HfO₂, less this stack's. The learned potential is poor for open 4f shells, so it melted Y in place of Dy, and only the DFT relaxation tells the two apart. There Dy is trivalent, with its 4f electrons held in the core, so their levels are left out of the gap. The learned potential is poor for open 4f shells, so it melted Y in place of Sm, and only the DFT relaxation tells the two apart. There Sm is trivalent, with its 4f electrons held in the core, so their levels are left out of the gap.", "check_against_measurements": "This method missed its check: for six elements, differences between mean shifts were 0.32 V off, where 0.25 was allowed and predicting no change gives 0.44. That supports a large change's direction, and not its size. The other quantities are unchecked. Measured with Dy alone, in other stacks: about −0.25 V from a 1 nm cap, of which an unknown share reached the interface (Van Elshocht et al., Journal of Vacuum Science and Technology B 27, 209, 2009). No measured shift was compared for Sm.", "limits": "There is no silicon channel, gate metal or fixed charge, and the layer was put at the interface by hand. The potentials have no explicit long-range electrostatics. PET-MAD's energies favour large dipoles more than r²SCAN's do, so it probably exaggerates differences between layers. The slab's free faces can set its gap. The melt's height is fixed by an assumed volume for each oxide, which the added thickness mostly repeats.", "note": "This is one small glass. Its step scatters from glass to glass by 0.6 to 1.2 V, depending on the layer, so only the mean of many is a prediction. A state's shares are as our DFT code divides it among the atoms, and another division would give other shares.", "caution": "Some of these results are doubtful; see the notes after them.", "zero_of_the_shifts": "The blank only adds HfO₂ to HfO₂, which should shift nothing, yet its vacuum step lies 0.26 ± 0.05 V from that of the stack with no layer, for an unknown cause. So the zero of these shifts is unsure by about that much, and those from the blank were mostly more negative than the measured ones.", "threshold_shift_of_all_cells_V": {"mean": -0.396, "standard_error": 0.062, "cells": 128, "mean_from_the_stack_with_no_layer": -0.131}, "r2SCAN": {"vacuum_step_hafnia_less_silica_eV": -1.637, "slab_gap_eV": 4.038, "highest_filled_state_shares": {"O": 0.94, "Si": 0.0, "Hf": 0.03, "Sm": 0.0, "Dy": 0.03}, "lowest_empty_state_shares": {"O": 0.4, "Si": 0.0, "Hf": 0.59, "Sm": 0.0, "Dy": 0.0}, "threshold_shift_V": -0.362, "largest_force_left_eV_per_angstrom": 0.488, "dopants": {"Dy": {"effective_coordination_number": 5.08, "oxygen_bond_angstrom": 2.255, "share_of_its_oxygens_on_Si": 0.24, "share_of_its_oxygens_on_Hf": 0.76}, "Sm": {"effective_coordination_number": 4.04, "oxygen_bond_angstrom": 2.256, "share_of_its_oxygens_on_Si": 0.44, "share_of_its_oxygens_on_Hf": 0.56}}, "Si_O_Si_bridges": 44, "oxygens_on_one_Si": 8, "O_O_bonds": 0}, "HSE06_on_that_structure": {"vacuum_step_hafnia_less_silica_eV": -1.779, "slab_gap_eV": 5.02}, "structure_from_the_learned_potentials": {"cell_angstrom": [10.5, 10.5, 29.0], "elements": "O O O O Si O O Si O O O Si O O Si O O Si O O O O O O O O O O Si O Si O Si O O Si O Si O O O O Si O Si O O Si O O Si Si Si O O Si O O O O O Si Si O Si Si O Si Si Si O O O O O O O O O O O Hf Hf O Hf Hf O O O O O O O O O O O O O Hf O Hf O Hf O O O Hf O O O O Hf O O O O O Hf O Hf O Hf Hf Hf Hf Hf Hf Hf Hf O O O Hf Hf O O Hf O O O Hf O Hf O O O O Sm Dy Dy O O Dy O O Dy O O O Sm Dy Dy O", "tags": "10111101010011110011001101001001100010001001010101010111000000010100100111211111222121211122212122222212121112221111221211211111212212222222111211111111111111111111", "positions_angstrom": [[1.311, 1.624, 10.041], [8.316, 8.392, 5.333], [2.892, 5.025, 11.945], [1.767, 8.323, 13.867], [1.731, 1.491, 11.607], [7.581, 5.219, 11.758], [6.318, 6.711, 5.155], [4.826, 2.102, 11.528], [1.421, 1.264, 5.409], [5.753, 1.503, 12.714], [6.534, 1.057, 5.834], [5.37, 5.598, 5.846], [3.538, 9.812, 10.022], [4.287, 5.311, 9.618], [7.363, 9.189, 11.005], [10.05, 5.216, 12.491], [9.181, 1.003, 5.475], [1.27, 0.757, 8.706], [7.765, 0.068, 11.755], [0.573, 2.937, 15.019], [0.269, 9.429, 5.61], [5.67, 9.144, 5.642], [7.303, 7.985, 12.131], [1.227, 9.65, 9.105], [2.613, 5.385, 7.45], [5.25, 6.259, 11.954], [7.86, 4.992, 8.011], [8.038, 2.604, 7.192], [4.313, 5.099, 11.249], [3.978, 0.631, 5.61], [2.709, 4.539, 6.066], [9.284, 6.21, 9.971], [2.368, 8.696, 9.768], [3.137, 3.019, 6.363], [5.168, 0.045, 7.907], [8.206, 8.943, 8.234], [1.307, 0.087, 12.386], [0.126, 0.5, 5.992], [1.202, 4.577, 5.473], [2.591, 0.856, 7.779], [3.282, 1.785, 11.882], [9.595, 8.329, 7.655], [6.825, 8.054, 5.916], [3.043, 7.481, 8.893], [2.78, 1.459, 6.278], [5.172, 1.377, 10.124], [8.992, 4.563, 5.671], [6.766, 6.448, 12.487], [10.44, 6.802, 5.681], [7.116, 10.253, 14.232], [10.389, 5.257, 6.154], [1.051, 8.914, 12.554], [3.793, 6.082, 8.29], [9.951, 8.922, 12.909], [9.291, 3.864, 10.111], [7.187, 0.859, 13.059], [3.939, 5.173, 5.178], [8.042, 10.459, 7.668], [7.034, 8.044, 7.545], [0.086, 0.824, 7.605], [4.993, 6.322, 7.247], [9.786, 8.22, 6.04], [7.77, 4.099, 6.661], [8.406, 8.903, 9.825], [9.235, 4.966, 8.88], [4.947, 10.397, 9.504], [6.305, 4.276, 6.003], [5.329, 0.082, 6.284], [9.126, 5.132, 11.217], [7.97, 1.132, 6.556], [10.423, 5.112, 7.788], [1.699, 8.24, 11.202], [5.494, 5.403, 18.141], [9.719, 7.303, 15.5], [5.784, 7.078, 23.791], [6.923, 7.336, 19.734], [0.001, 4.753, 17.723], [9.735, 7.251, 20.247], [5.142, 1.27, 17.889], [4.821, 0.064, 20.297], [8.547, 1.827, 22.029], [1.827, 8.824, 23.417], [4.413, 0.075, 22.318], [7.112, 6.236, 14.047], [9.66, 3.577, 22.318], [6.475, 5.193, 19.77], [5.825, 5.322, 21.835], [1.782, 3.9, 19.723], [9.578, 10.225, 15.462], [5.627, 3.318, 15.259], [8.226, 7.073, 23.843], [2.974, 0.074, 23.842], [3.298, 5.325, 22.03], [6.564, 9.591, 18.527], [0.533, 7.077, 23.789], [9.763, 3.448, 20.138], [5.784, 3.574, 23.793], [0.576, 8.823, 21.832], [2.974, 3.574, 23.845], [1.826, 5.324, 23.417], [8.225, 0.074, 23.841], [7.079, 8.824, 23.419], [8.135, 4.28, 16.424], [1.827, 1.822, 23.417], [1.665, 6.612, 19.309], [0.575, 5.325, 21.831], [0.104, 2.101, 17.884], [8.307, 8.802, 19.737], [4.38, 6.866, 20.246], [3.297, 1.826, 22.029], [8.549, 8.824, 22.028], [8.546, 5.326, 22.027], [8.749, 3.309, 18.088], [4.589, 3.922, 20.17], [3.068, 4.779, 17.463], [9.159, 8.663, 17.944], [8.225, 3.576, 23.845], [5.825, 1.816, 21.835], [3.312, 5.291, 19.35], [0.574, 1.816, 21.833], [3.193, 0.307, 17.496], [6.995, 3.161, 19.224], [7.077, 1.823, 23.419], [5.162, 8.676, 19.644], [8.597, 8.662, 14.499], [0.036, 5.406, 19.654], [0.978, 2.053, 19.766], [9.865, 0.042, 17.523], [4.412, 3.576, 22.321], [6.41, 1.166, 19.575], [2.974, 7.074, 23.843], [5.825, 8.822, 21.835], [10.218, 10.405, 19.672], [9.663, 0.076, 22.316], [7.077, 5.324, 23.419], [3.297, 8.825, 22.028], [0.534, 3.576, 23.787], [4.412, 7.076, 22.318], [5.784, 0.076, 23.791], [0.533, 0.075, 23.789], [1.276, 9.701, 17.28], [1.436, 3.799, 16.637], [2.276, 0.648, 19.428], [9.663, 7.075, 22.316], [2.769, 2.221, 16.882], [0.822, 2.529, 12.405], [8.396, 5.312, 18.921], [8.117, 1.272, 17.702], [1.353, 7.555, 15.747], [1.486, 8.922, 19.602], [4.835, 3.391, 17.164], [7.262, 8.299, 15.973], [3.518, 8.912, 18.585], [1.346, 4.512, 13.317], [8.24, 2.025, 13.52], [5.11, 3.677, 11.464], [8.186, 6.59, 16.953], [7.76, 0.073, 20.494], [1.632, 5.414, 15.332], [5.975, 9.362, 10.212], [10.301, 1.293, 13.953], [6.251, 10.262, 16.374], [7.333, 4.0, 14.411], [4.197, 9.98, 16.062]]}, "structure_after_r2SCAN": {"cell_angstrom": [10.5, 10.5, 29.0], "elements": "O O O O Si O O Si O O O Si O O Si O O Si O O O O O O O O O O Si O Si O Si O O Si O Si O O O O Si O Si O O Si O O Si Si Si O O Si O O O O O Si Si O Si Si O Si Si Si O O O O O O O O O O O Hf Hf O Hf Hf O O O O O O O O O O O O O Hf O Hf O Hf O O O Hf O O O O Hf O O O O O Hf O Hf O Hf Hf Hf Hf Hf Hf Hf Hf O O O Hf Hf O O Hf O O O Hf O Hf O O O O Sm Dy Dy O O Dy O O Dy O O O Sm Dy Dy O", "tags": "10111101010011110011001101001001100010001001010101010111000000010100100111211111222121211122212122222212121112221111221211211111212212222222111211111111111111111111", "positions_angstrom": [[1.341, 1.734, 9.948], [8.316, 8.392, 5.333], [3.092, 5.144, 11.952], [1.866, 8.669, 13.882], [1.859, 1.696, 11.482], [7.697, 5.383, 11.877], [6.318, 6.711, 5.155], [4.959, 2.258, 11.384], [1.421, 1.264, 5.409], [5.855, 1.626, 12.57], [6.534, 1.057, 5.834], [5.37, 5.598, 5.846], [3.571, 9.894, 9.992], [4.33, 5.287, 9.567], [7.407, 9.247, 11.007], [10.188, 5.451, 12.39], [9.181, 1.003, 5.475], [1.27, 0.757, 8.706], [7.867, 0.186, 11.578], [0.792, 3.17, 14.849], [0.269, 9.429, 5.61], [5.67, 9.144, 5.642], [7.391, 8.121, 12.247], [1.245, 9.667, 9.133], [2.613, 5.385, 7.45], [5.376, 6.45, 11.771], [7.86, 4.992, 8.011], [8.038, 2.604, 7.192], [4.464, 5.21, 11.19], [3.978, 0.631, 5.61], [2.709, 4.539, 6.066], [9.274, 6.27, 9.901], [2.429, 8.742, 9.77], [3.137, 3.019, 6.363], [5.168, 0.045, 7.907], [8.206, 8.943, 8.234], [1.486, 0.292, 12.265], [0.126, 0.5, 5.992], [1.202, 4.577, 5.473], [2.591, 0.856, 7.779], [3.406, 2.019, 11.698], [9.595, 8.329, 7.655], [6.825, 8.054, 5.916], [3.081, 7.5, 8.909], [2.78, 1.459, 6.278], [5.279, 1.473, 10.01], [8.992, 4.563, 5.671], [6.788, 6.581, 12.54], [10.44, 6.802, 5.681], [7.347, 10.58, 14.079], [10.389, 5.257, 6.154], [1.174, 9.136, 12.513], [3.793, 6.082, 8.29], [10.07, 9.198, 12.761], [9.287, 3.937, 10.168], [7.337, 1.069, 12.828], [3.939, 5.173, 5.178], [8.042, 10.459, 7.668], [7.034, 8.044, 7.545], [0.086, 0.824, 7.605], [4.993, 6.322, 7.247], [9.786, 8.22, 6.04], [7.77, 4.099, 6.661], [8.393, 8.859, 9.819], [9.235, 4.966, 8.88], [4.996, 10.454, 9.504], [6.305, 4.276, 6.003], [5.329, 0.082, 6.284], [9.184, 5.274, 11.204], [7.97, 1.132, 6.556], [10.423, 5.112, 7.788], [1.81, 8.33, 11.232], [5.935, 5.697, 17.586], [9.69, 7.433, 15.269], [5.909, 7.312, 23.481], [6.99, 7.548, 19.468], [0.09, 4.936, 17.444], [9.798, 7.481, 19.961], [5.229, 1.464, 17.706], [4.95, 0.288, 20.01], [8.672, 2.061, 21.719], [1.952, 9.058, 23.107], [4.538, 0.309, 22.008], [6.869, 6.224, 14.108], [9.785, 3.811, 22.008], [6.562, 5.484, 19.393], [5.95, 5.556, 21.525], [1.815, 4.128, 19.467], [9.74, 10.424, 15.346], [5.797, 3.014, 15.219], [8.351, 7.307, 23.534], [3.099, 0.309, 23.532], [3.423, 5.559, 21.72], [6.668, 9.797, 18.227], [0.658, 7.311, 23.479], [9.821, 3.684, 19.844], [5.909, 3.808, 23.483], [0.701, 9.057, 21.522], [3.1, 3.808, 23.535], [1.951, 5.558, 23.107], [8.35, 0.308, 23.532], [7.204, 9.058, 23.109], [8.24, 4.366, 16.067], [1.952, 2.057, 23.108], [1.657, 6.887, 18.906], [0.7, 5.559, 21.521], [0.201, 2.329, 17.608], [8.388, 8.991, 19.439], [4.476, 7.07, 19.911], [3.422, 2.06, 21.719], [8.674, 9.058, 21.718], [8.671, 5.56, 21.717], [8.842, 3.518, 17.792], [4.719, 4.229, 19.746], [3.269, 5.037, 17.298], [9.314, 8.943, 17.712], [8.35, 3.81, 23.535], [5.95, 2.051, 21.526], [3.252, 5.532, 19.167], [0.699, 2.05, 21.523], [3.318, 0.547, 17.268], [7.05, 3.413, 18.889], [7.202, 2.057, 23.11], [5.266, 8.919, 19.344], [8.752, 8.946, 14.386], [0.025, 5.644, 19.329], [1.054, 2.231, 19.484], [9.969, 0.304, 17.326], [4.537, 3.81, 22.012], [6.566, 1.39, 19.298], [3.1, 7.308, 23.533], [5.95, 9.057, 21.525], [10.354, 10.735, 19.486], [9.788, 0.31, 22.006], [7.202, 5.559, 23.11], [3.422, 9.059, 21.718], [0.659, 3.811, 23.477], [4.537, 7.311, 22.009], [5.91, 0.31, 23.481], [0.658, 0.309, 23.479], [1.389, 9.973, 17.121], [1.599, 4.022, 16.453], [2.414, 0.889, 19.221], [9.788, 7.31, 22.006], [2.919, 2.474, 16.754], [0.966, 2.766, 12.237], [8.492, 5.554, 18.569], [8.198, 1.484, 17.525], [1.354, 7.739, 15.761], [1.595, 9.198, 19.342], [4.993, 3.582, 17.081], [7.279, 8.585, 15.688], [3.609, 9.149, 18.331], [1.465, 4.717, 13.214], [8.361, 2.29, 13.166], [5.33, 3.823, 11.411], [7.873, 6.622, 16.49], [7.876, 0.269, 20.214], [1.805, 5.618, 15.191], [5.983, 9.422, 10.28], [10.42, 1.496, 13.79], [6.335, 10.624, 16.098], [7.253, 3.991, 14.197], [4.29, 10.249, 15.816]]}, "notes_on_the_results": {"known_limit": "Where our DFT code holds a lanthanide's 4f shell in the core, it uses pslibrary's PAW files with an added f projector. That projector was set by agreement with VASP, so a repeat in VASP isn't wholly independent. "}, "run_times": ["melt and quench of 2 cells with the learned potential PET-MAD, 64 runs (164 atoms): 2,102 to 5,793 s each on 4 vCPUs (AMD EPYC, Intel Xeon).", "r²SCAN relaxation in our DFT code, 128 runs (164 atoms): 162 to 1,256 s each on 16 vCPUs (AMD EPYC, Intel Xeon).", "HSE06 single point in our DFT code, 4 runs (164 atoms): 432 to 1,277 s each on 16 vCPUs (AMD EPYC, Intel Xeon)."]}